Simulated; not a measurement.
{"formula": "LaAu2Ge2", "space_group": "P4/nmm", "property": "Bader charges", "method": {"name": "r²SCAN, with Bader's analysis of the density", "program": "our DFT code", "known_error": "In our tests on over 100 crystals, our DFT code's and VASP's mean charges of an element differed by 0.01 e in the median, and by about 0.3 e at most, in perchlorates, where our DFT code's match a calculation with all the electrons."}, "notes": ["Sites are numbered by element in the order of the structure's list, and are given only where an element's atoms differ by 0.05 e or more.", "A Bader charge is not an oxidation state: in a salt it's usually smaller, and in an alloy it also counts how the atoms share the space.", "Our own script averages the atoms' charges, and gives any maximum of the density on a bond between two like atoms of a non-metal or metalloid to those atoms.", "Electrons between the atoms, as in an electride, count as an atom's unless the density has a maximum there.", "The values leave out spin–orbit coupling."], "values": {"mean_charges_e": {"La": 1.65, "Au": -0.9, "Ge": 0.08}, "charges_of_unlike_sites_e": {"Au1": -0.76, "Au2": -1.04}, "mean_basin_volumes_Å3": {"La": 22.5, "Au": 23.6, "Ge": 17.8}}, "structure": {"origin_choice": 2, "cell": {"a": 4.506, "c": 10.374}, "sites": [["La", "2c", 0.25, 0.25, 0.2488], ["Au", "2a", 0.75, 0.25, 0], ["Au", "2c", 0.25, 0.25, 0.6257], ["Ge", "2b", 0.75, 0.25, 0.5], ["Ge", "2c", 0.25, 0.25, 0.8678]], "relaxed_in": "r²SCAN", "starting_structure": "a calculated one from the Open Quantum Materials Database"}, "ground_state": {"method": "r²SCAN", "program": "our DFT code", "energy_above_hull_meV_per_atom": 0, "magnetic_order": "none"}, "notes_on_the_results": {"notes": ["The remaining notes are on the crystal's structure and ground state.", "The crystal's relaxation began in space group P2_1/m with 10 atoms in the primitive cell, and ended within 0.03 Å of the higher symmetry of space group P4/nmm."]}, "run_times": {"this_property": ["Our DFT code, r²SCAN single point with Bader charges (10 atoms, 432 k-points): 19 s on 16 vCPUs (Intel Xeon)."]}}